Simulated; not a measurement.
{"formula": "Ba3MnPaS6", "space_group": "R-3c", "property": "magnetic ground state among collinear orders", "method": {"name": "r²SCAN+rVV10", "program": "dft", "known_error": "On compounds of Ce, Yb and the actinides in our tests, it told rightly whether a magnet has a net moment or is an antiferromagnet in 29 of 41, and gave moments to 30 of 43 that have no magnetic order. Its competing phases and elements may have used any of our builds. Put on one zero, their energies agreed within 0.13 meV per atom in nine of ten, but about one magnetic run in fifty ended in another state."}, "notes": ["The moments are spins alone, and a site's is that within a sphere whose radius is about 0.4 of its atom's shortest bond.", "The values with spin–orbit coupling rest on a further run, with no atom moved and the spins started along c. All the others leave it out.", "Few compounds of Pa have been made, so a missing competing phase is likelier than usual.", "A partly filled 5f shell has several states in r²SCAN, and a calculation can end in one that is up to 0.1 eV per atom above the lowest, with another gap and another ranking of the magnetic orders.", "The moments on protactinium are the spins alone, without the orbital moment, which opposes the spin and is usually as large or larger. The real moments on protactinium, and their order, may be quite different, or they may vanish.", "r²SCAN puts the filled 5f levels of protactinium too high and the empty ones too low, so the real gap may be much wider than r²SCAN's.", "With spin–orbit coupling a gap in r²SCAN+rVV10 is usually too narrow, so it needn't be nearer the real one than the gap without."], "caution": "Some of these results are doubtful; see the notes after them.", "values": {"magnetic_order": "antiferromagnetic", "kind_of_order_is_decided_in_this_method": true, "net_moment_μB_per_formula_unit": 0.0, "site_moments_μB": {"Mn": [4.31, -4.31], "Pa": [0.89, -0.89]}, "with_spin_orbit": {"sizes_of_spin_moments_μB": {"Mn": 4.3, "Pa": 0.85}}, "without_it_on_the_same_k_points": {"sizes_of_spin_moments_μB": {"Mn": 4.31, "Pa": 0.89}}, "list_of_orders": [{"order": "the ground state's order (spins opposed in none of the Mn–Pa pairs at 3.43 Å, 2/3 at 7.06 Å and 2/3 of the Mn–Mn pairs at 7.33 Å)", "energy_meV_per_magnetic_atom": -1.7}, {"order": "parallel spins", "energy_meV_per_magnetic_atom": 0}, {"order": "spins opposed in 1/4 of the Mn–Pa pairs at 3.43 Å, 5/12 at 7.06 Å and half of the Mn–Mn pairs at 7.33 Å", "energy_meV_per_magnetic_atom": 1.4}, {"order": "Mn opposed to Pa (spins opposed in all of the Mn–Pa pairs at 3.43 Å, all at 7.06 Å and none of the Mn–Mn pairs at 7.33 Å)", "energy_meV_per_magnetic_atom": 11.4}]}, "structure": {"cell": {"a": 12.062, "c": 13.705}, "sites": [["Ba", "18e", 0.3795, 0, 0.25], ["Mn", "6b", 0, 0, 0], ["Pa", "6a", 0, 0, 0.25], ["S", "36f", 0.0242, 0.1802, 0.3833]], "relaxed_in": "r²SCAN+rVV10", "starting_structure": "a guess, made by putting other elements into another crystal's structure, and relaxing or resizing it with learned potentials"}, "ground_state": {"method": "r²SCAN+rVV10", "program": "dft", "energy_above_hull_meV_per_atom": 0}, "notes_on_the_results": {"notes": ["By their coarse meshes of k-points, the list's energies can be several meV off.", "Spins are parallel out to 6.85 Å, and opposed in 2/3 of the Mn–Pa pairs at 7.06 Å and in 2/3 of the Mn–Mn pairs at 7.33 Å. The spins form alternating (110) layers, 6.0 Å apart.", "This is the lowest state found from eight collinear starts. The list's distances and energies, per Mn or Pa atom, are from rougher runs with fewer k-points, on the structure relaxed from parallel spins. With the full k-points, and relaxed only where that promised a gain, this state lies 1.7 meV per Mn or Pa atom below parallel spins. Relaxing this order promised next to no gain, so its structure is the one to which the parallel start relaxed. The list leaves out further states, from +3.2 up.", "The ground state's band edges weren't searched for again with spin–orbit coupling, so its gap with that may be too wide.", "A run with spin–orbit coupling can settle in several states, so it was started both afresh and from the saved density of a run without the coupling. The start from the density gives the values with the coupling, since it ended 95 meV per Pa atom below the fresh start, which had a gap of 0.28 eV. These starts can't rule out a still lower state. Each run that read the density was on the DFT code, and its time includes a repeat of the run that saved it."]}}